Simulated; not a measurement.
{"formula": "Ca3GeN3", "space_group": "R-3", "property": "spin–orbit splittings at the band edges", "method": {"name": "r²SCAN with spin–orbit coupling", "program": "dft", "known_error": "In our tests on 11 semiconductors with no atom heavier than tellurium, r²SCAN's split-off energies were typically 5% under the measured ones (in Carrier and Wei, arXiv:cond-mat/0403409), while its gaps are usually too narrow, and its spin splittings have had only one test against measurement (Sakano et al., arXiv:1205.3005)."}, "notes": ["The bands, and so the gap, were made self-consistent with spin–orbit coupling, with no atom moved.", "The crystal has an inversion, which with time reversal keeps every level twofold, so no band's spins are split.", "Coordinates of k are in the reciprocal axes of the conventional cell."], "values": {"r²SCAN_gap_without_the_coupling_eV": 0.79, "r²SCAN_gap_with_the_coupling_eV": 0.79, "valence_top_at": "near k = (0, 0, 0.59)", "conduction_bottom_at": "Γ", "valence_spin_splitting_meV": 0, "valence_spin_splitting_coefficient_α_eV_Å": 0, "conduction_spin_splitting_meV": 0, "conduction_spin_splitting_coefficient_α_eV_Å": 0}, "structure": {"cell": {"a": 9.176, "c": 9.29}, "sites": [["Ca", "18f", 0.047, 0.2783, 0.1754], ["Ge", "6c", 0, 0, 0.3695], ["N", "18f", 0.0425, 0.2143, 0.6951]], "relaxed_in": "r²SCAN", "starting_structure": "a calculated one from the Open Quantum Materials Database"}, "ground_state": {"method": "r²SCAN", "program": "dft", "energy_above_hull_meV_per_atom": 0, "magnetic_order": "none"}, "notes_on_the_results": {"notes": ["Without the coupling, neither edge is a threefold level that lies clear of the other bands, so no split-off energy is given.", "The remaining notes are on the crystal's structure and ground state.", "At its size, the gap in r²SCAN is typically 20 to 40% too narrow, by our tests, and can be under half the real one."]}, "run_times": {"this_property": ["r²SCAN+SOC single point with band energies (14 atoms, 81 k-points, with a search for the band edges): 1.9 min on 16 vCPUs (AMD EPYC)."]}}